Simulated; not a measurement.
{"formula": "HfRuRhZn", "space_group": "Pmmm", "property": "relaxed structure and formation energy", "method": {"name": "r²SCAN", "program": "dft", "known_error": "On alloys and other crystals with few anions or none in our tests, it missed measured formation enthalpies by 0.05 eV per atom and volumes by 1.5% on average. Its competing phases and elements may have used any of our builds. Put on one zero, their energies agreed within 0.13 meV per atom in nine of ten, but about one magnetic run in fifty ended in another state."}, "notes": ["A learned potential took the relaxation's first steps, and DFT finished it. No distortion of lower symmetry was looked for, except any that an order of spins or orbitals brings, so the crystal may be unstable against one.", "The values with spin–orbit coupling rest on a further run, with no atom moved. All the others leave it out.", "The hull is built from a list of measured and predicted phases of these elements, in the same method. Most of those were relaxed by a learned potential and then loosely by DFT, which in a few left the potential's cell as it was.", "In our tests the cohesive energies of 22 transition metals missed by 0.4 eV per atom on average, and a compound carries its elements' errors in proportion.", "The states at the Fermi level are averaged over about 0.1 eV.", "Our list of phases has no other structure of this formula, so none was compared."], "structure": {"cell": {"a": 3.309, "b": 4.256, "c": 4.264}, "sites": [["Hf", "1a", 0, 0, 0], ["Ru", "1f", 0.5, 0.5, 0], ["Rh", "1d", 0.5, 0, 0.5], ["Zn", "1g", 0, 0.5, 0.5]], "relaxed_in": "r²SCAN", "before_relaxation": {"source": "a calculated one from the Alexandria database", "space_group": "Pmmm", "cell": {"a": 3.343, "b": 4.279, "c": 4.296}, "sites": [["Hf", "1a", 0, 0, 0], ["Ru", "1f", 0.5, 0.5, 0], ["Rh", "1d", 0.5, 0, 0.5], ["Zn", "1g", 0, 0.5, 0.5]]}}, "values": {"formation_energy_eV_per_atom": -0.649, "energy_above_hull_meV_per_atom": 48, "cohesive_energy_eV_per_atom": 5.54, "band_gap_eV": 0.0, "states_at_fermi_level_per_eV_per_atom": 0.45, "unenhanced_sommerfeld_coefficient_mJ_per_K2_per_mol_of_atoms": 1.05, "density_g_per_cm3": 12.38, "volume_Å3_per_atom": 15.01, "magnetic_order": "none", "formation_energy_with_spin_orbit_eV_per_atom": -0.651, "band_gap_with_spin_orbit_eV": 0.0, "states_at_fermi_level_with_spin_orbit_per_eV_per_atom": 0.46, "dimensions_of_bonding": 3, "is_polar": false, "nearest_neighbours_Å": {"Hf–Ru": 2.7, "Rh–Zn": 2.7}, "neighbours": {"Hf": "4 Ru at 2.70 Å, 4 Rh at 2.70 Å, 4 Zn at 3.01 Å and 2 Hf at 3.31 Å", "Ru": "4 Hf at 2.70 Å, 4 Zn at 2.70 Å and 4 Rh at 3.01 Å", "Rh": "4 Zn at 2.70 Å, 4 Hf at 2.70 Å and 4 Ru at 3.01 Å", "Zn": "4 Rh at 2.70 Å, 4 Ru at 2.70 Å and 4 Hf at 3.01 Å"}, "shortest_distances_of_other_pairs_Å": {"Ru–Ru": 3.31, "Rh–Rh": 3.31, "Zn–Zn": 3.31}, "lowest_mixture_of_other_formulas": [{"formula": "HfRh2Zn", "space_group": "Fm-3m", "share_of_atoms": 0.375, "formation_energy_eV_per_atom": -0.9, "structure_is_from": "the Materials Project"}, {"formula": "HfRu", "space_group": "Pm-3m", "share_of_atoms": 0.312, "formation_energy_eV_per_atom": -0.864, "structure_is_from": "the Materials Project"}, {"formula": "Rh2Zn5", "space_group": "Pbam", "share_of_atoms": 0.219, "formation_energy_eV_per_atom": -0.411, "structure_is_by_analogy": true}, {"formula": "Ru", "share_of_atoms": 0.094}], "energy_above_that_mixture_meV_per_atom": 48}, "notes_on_the_results": {"notes": ["The formation energy is relative to hcp Hf, hcp Ru, fcc Rh and hcp Zn.", "No lower state came from starting with parallel or opposed spins."]}, "run_times": {"relaxation_and_ground_state": ["The learned potential PET-MAD, first guess at the structure, which DFT may not use (4 atoms): 15 s on 4 vCPUs (AMD EPYC).", "r²SCAN single point, 11 runs: from 6 s (4 atoms, 504 k-points, light settings) to 19 s (8 atoms, 256 k-points, spin-polarised, light settings) on 4 vCPUs, summing to 2.1 min.", "r²SCAN relaxation (4 atoms, 576 k-points, 5 steps): 15 s on 4 vCPUs (Intel Xeon).", "r²SCAN relaxation (4 atoms, 3,388 k-points, 5 steps): 18 s on 16 vCPUs (AMD EPYC).", "r²SCAN single point with band energies (4 atoms, 756 k-points, bands at 569 k-points): 15 s on 4 vCPUs (AMD EPYC).", "r²SCAN single point with density of states (4 atoms, 2,662 k-points): 23 s on 4 vCPUs (AMD EPYC).", "r²SCAN+SOC single point with density of states (4 atoms, 2,662 k-points): 27 s on 16 vCPUs (AMD EPYC).", "Together these used 25 vCPU-minutes."]}}